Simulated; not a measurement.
{"formula": "KMo6S8", "space_group": "R-3", "property": "surface energy and work function", "of": {"face": "(1 0 -1 1)", "terminations": ["K, with S at 0.82 Å beneath it as cut", "S, with MoS at 0.79 Å beneath it as cut"]}, "method": {"name": "r²SCAN on a slab", "program": "dft", "known_error": "In our r²SCAN tests on four faces of Fe and Ni, work functions were 0.25 to 1.0 eV too low, and Fe's mean surface energy matched measurement; other magnets' are untested."}, "notes": ["The slab was started in the crystal's magnetic order, and no other was tried at the face.", "The surface stress is rough: in our test on one face of a metal, it went from 0.8 to 1.9 N/m with the mesh and the thickness.", "The cut breaks 9.0 K–S (2.90 to 3.28 Å) and 4.5 Mo–S (2.60 Å) bonds per nm², for the two new faces together.", "The slab's two sides differ, so its energy and stress are their means, and any pair of numbers is in the order of the terminations.", "The slab is bare and stoichiometric. A learned potential (PET-OMat) chose its cut and starting positions, from which r²SCAN relaxed it, with its middle held. A reconstruction may have been missed, and no other thickness was tried."], "caution": "The crystal's structure or ground state is in some doubt; see the notes after the results.", "values": {"mean_surface_energy_J_per_m2": 0.41, "work_function_eV": [2.98, 5.48], "mean_tensile_surface_stress_averaged_over_directions_N_per_m": 0.0, "outer_atoms_move_out_from_slab_middle_A": [{"K": -0.16}, {"S": -0.06}]}, "structure": {"cell": {"a": 9.356, "c": 11.699}, "sites": [["K", "3a", 0, 0, 0], ["Mo", "18f", 0.009, 0.1679, 0.4042], ["S", "6c", 0, 0, 0.2478], ["S", "18f", 0.0203, 0.3141, 0.5832]], "relaxed_in": "r²SCAN", "starting_structure": "a calculated one from the Materials Project", "slab": {"atoms": 30, "thickness_A": 13.3, "surface_cell": {"a": 6.66, "b": 6.66, "gamma": 90.8}}}, "ground_state": {"method": "r²SCAN", "program": "dft", "energy_above_hull_meV_per_atom": 29, "magnetic_order": "ferromagnetic", "kind_of_order_is_decided_in_this_method": false}, "notes_on_the_results": {"notes": ["Another cut of this face gives 0.38 J/m².", "The remaining notes are on the crystal's structure and ground state.", "The magnetic order is undecided, since a rougher run with opposed spins, which are slight within the atomic spheres, ended near or below parallel spins and wasn't followed up. DFT often gives a metal weak moments that the real one lacks, so this one's may not be real."]}, "run_times": {"this_property": ["The learned potential PET-OMat, first guess at the structure, which DFT may not use (15 atoms): 8 s on 4 vCPUs (AMD EPYC).", "The learned potential PET-OMat, screening and relaxations of candidate slabs, 4 runs: from 83 s (at most 96 atoms, 1 face) to 5.5 min (at most 96 atoms, 15 faces) on 16 vCPUs (AMD EPYC), summing to 12 min.", "r²SCAN relaxation in a fixed cell, 4 runs (spin-polarised, cell with vacuum): from 2.3 min (30 atoms, 36 k-points, 6 steps) to 7.7 min (45 atoms, 24 k-points, 15 steps) on 16 vCPUs (AMD EPYC), summing to 19 min.", "r²SCAN single point, 8 runs (spin-polarised): from 75 s (15 atoms, 756 k-points) to 3.8 min (60 atoms, 36 k-points, cell with vacuum) on 16 vCPUs (AMD EPYC), summing to 20 min.", "Together these used 13 vCPU-hours.", "These runs were for 4 cuts of its faces together."]}}